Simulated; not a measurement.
{"formula": "Zr3ZnN", "space_group": "Cmcm", "property": "Raman spectrum", "method": {"name": "harmonic modes at Γ, from force constants by perturbation theory in r²SCAN", "program": "The DFT code, with our own scripts for the modes and their symmetries", "known_error": "In our tests on 8 metals, half of 23 measured Raman lines were met within 2.1%, but three were 13 to 15% off."}, "notes": ["The lines' areas aren't calculated.", "The k-points can move a metal's low modes far: in our tests a denser mesh raised one by half in one metal, and made a large imaginary one real in another."], "caution": "Some of these results are doubtful; see the notes after them.", "structure": {"cell": {"a": 3.352, "b": 11.491, "c": 8.885}, "sites": [["Zr", "4c", 0, 0.0499, 0.25], ["Zr", "8f", 0, 0.374, 0.0489], ["Zn", "4c", 0, 0.7442, 0.25], ["N", "4a", 0, 0, 0]], "relaxed_in": "r²SCAN", "starting_structure": "a calculated one from the Materials Project"}, "values": {"lines_allowed_by_symmetry": 12, "strongest_line_cm-1": null, "strongest_line_percent_of_area": null, "strongest_line_efficiency_1e-9_per_cm_per_sr": null, "total_efficiency_1e-9_per_cm_per_sr": null, "lines": [{"frequency_cm-1": 117, "symmetry": "B1g", "kinetic_energy_and_motion": "Zn 51%, Zr 49%"}, {"frequency_cm-1": 121, "symmetry": "Ag", "kinetic_energy_and_motion": "Zr 96%"}, {"frequency_cm-1": 140, "symmetry": "Ag", "kinetic_energy_and_motion": "Zn 67%, Zr 33%"}, {"frequency_cm-1": 143, "symmetry": "B3g", "kinetic_energy_and_motion": "Zn 55%, Zr 45%"}, {"frequency_cm-1": 152, "symmetry": "B2g", "kinetic_energy_and_motion": "Zr 100%"}, {"frequency_cm-1": 165, "symmetry": "B3g", "kinetic_energy_and_motion": "Zr 94%"}, {"frequency_cm-1": 168, "symmetry": "B1g", "kinetic_energy_and_motion": "Zr 87%"}, {"frequency_cm-1": 180, "symmetry": "B3g", "kinetic_energy_and_motion": "Zr 64%, Zn 36%"}, {"frequency_cm-1": 187, "symmetry": "B1g", "kinetic_energy_and_motion": "Zr 65%, Zn 35%"}, {"frequency_cm-1": 220, "symmetry": "Ag", "kinetic_energy_and_motion": "Zr 78%, Zn 22%"}, {"frequency_cm-1": 234, "symmetry": "Ag", "kinetic_energy_and_motion": "Zr 94%"}, {"frequency_cm-1": 250, "symmetry": "B3g", "kinetic_energy_and_motion": "Zr 97%"}], "optical_modes_by_where_symmetry_allows_them": {"Raman": "4Ag + 3B1g + B2g + 4B3g", "infrared": "5B1u + 5B2u + 3B3u", "neither Raman nor infrared": "2Au"}}, "ground_state": {"method": "r²SCAN", "program": "dft", "energy_above_hull_meV_per_atom": 0, "magnetic_order": "none"}, "notes_on_the_results": {"notes": ["In r²SCAN the crystal has no gap, so any laser would be in resonance.", "A separate calculation of its harmonic spectrum, by frozen waves, found no imaginary mode at its own wavevectors."]}, "run_times": {"this_property": ["r²SCAN DFPT Γ-point phonons with their ground state (10 atoms, 576 k-points): 13 min on 16 vCPUs (AMD EPYC)."]}}